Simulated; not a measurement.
{"formula": "Re", "space_group": "P6_3/mmc", "property": "relaxed structure and ground state", "method": {"name": "B3LYP", "program": "dft", "in_general": "The crystal is relaxed with density functional theory in a plane-wave PAW code, using B3LYP, a hybrid functional that was fitted to molecules, with a fifth of exact exchange, with spin. DFT starts from a learned potential's guess (PET-MAD or PET-OMat) where that lies near the starting structure, and from the starting structure too where the guess goes far. A few collinear magnetic orders are tried wherever a moment survives, and the relaxation keeps the starting symmetry unless such an order lowers it. All this is at 0 K, for perfectly ordered crystals, without zero-point energy, spin–orbit coupling, a Hubbard U or long-range dispersion forces. Here r²SCAN relaxes each crystal first and searches its magnetic orders. B3LYP then relaxes it again on a coarser k-mesh, and its energy is corrected to the usual mesh by the change that r²SCAN shows between the two. In HSE06, where we tested it, that leaves an error of about 2 meV per atom in an insulator, and up to 20 in a metal. Where both functionals give a crystal no moments and a gap of over 0.15 eV, and r²SCAN shows that the coarser mesh displaces its structure, that is corrected in the same way."}, "notes": ["B3LYP began from r²SCAN's result, and ran on a coarser k-mesh. Its energy is corrected to the usual mesh by the change that r²SCAN shows between the two, which in a metal leaves it uncertain by 5 to 20 meV per atom."], "structure": {"cell": {"a": 2.783, "c": 4.488}, "sites": [["Re", "2c", "1/3", "2/3", 0.25]], "relaxed_in": "B3LYP", "starting_structure": "a measured one from the Crystallography Open Database", "before_relaxation": {"space_group": "P6_3/mmc", "cell": {"a": 2.761, "c": 4.458}, "sites": [["Re", "2c", "1/3", "2/3", 0.25]]}}, "values": {"volume_Å3_per_atom": 15.05, "density_g_per_cm3": 20.54, "formation_energy_eV_per_atom": 0.0, "band_gap_eV": 0.0, "magnetic_order": "none"}, "measured": ["Measured at an unlisted temperature: a = 2.761 Å and c = 4.458 Å (Wyckoff, Crystal Structures, volume 1, 1963; COD 9008512). The relaxed volume is 2.3% larger."], "notes_on_the_results": {"notes": ["Relaxed Re: space group P6_3/mmc, 2 atoms in the primitive cell, 15.05 Å³ per atom, 20.54 g/cm³", "Neighbours: Re has 12 Re (6 at 2.76 and 6 at 2.78 Å) [anticuboctahedron].", "Formation energy: 0.000 eV per atom, from hcp Re (space group P6_3/mmc).", "Magnetism: no moments. No lower state with moments came from a search in r²SCAN, or from a start with high spins in B3LYP.", "r²SCAN had relaxed the crystal to 14.70 Å³ per atom.", "Band gap (B3LYP): none, so it is a metal."]}, "run_times": {"this_calculation": ["r²SCAN single point, 5 runs (2 atoms): from 1 s (2,250 k-points, light settings) to 6 s (2,250 k-points, spin-polarised, light settings) on 4 vCPUs, summing to 17 s.", "r²SCAN relaxation, 2 runs (2 atoms, 4 steps): 8 s (3,564 k-points) and 16 s (8,640 k-points) on 4 vCPUs (AMD EPYC).", "B3LYP single point, 3 runs (2 atoms, 1,764 k-points): from 31 s to 2.2 min (spin-polarised) on 16 vCPUs (AMD EPYC), summing to 4.1 min.", "B3LYP relaxation (2 atoms, 1,764 k-points, 5 steps): 2.1 min on 16 vCPUs (AMD EPYC).", "Together these used 1.7 vCPU-hours."]}}